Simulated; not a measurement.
{"formula": "CaMg3(CO3)4", "space_group": "R32", "property": "spin–orbit splittings at the band edges", "method": {"name": "r²SCAN with spin–orbit coupling", "program": "dft", "known_error": "In our tests on 11 semiconductors with no atom heavier than tellurium, r²SCAN's split-off energies were typically 5% under the measured ones (in Carrier and Wei, arXiv:cond-mat/0403409), while its gaps are usually too narrow, and its spin splittings have had only one test against measurement (Sakano et al., arXiv:1205.3005)."}, "notes": ["The bands, and so the gap, were made self-consistent with spin–orbit coupling, with no atom moved.", "Coordinates of k are in the reciprocal axes of the conventional cell.", "The remaining notes are on the crystal's structure and ground state.", "The gap in r²SCAN is typically 20 to 30% too narrow, by our tests."], "structure": {"cell": {"a": 9.506, "c": 7.773}, "sites": [["Ca", "3a", 0, 0, 0], ["Mg", "9d", 0.5439, 0, 0], ["C", "3b", 0, 0, 0.5], ["C", "9e", 0.4553, 0, 0.5], ["O", "9e", 0.5909, 0, 0.5], ["O", "9e", 0.8649, 0, 0.5], ["O", "18f", 0.0106, 0.2088, 0.1826]], "relaxed_in": "r²SCAN", "starting_structure": "a measured one from the Crystallography Open Database"}, "values": {"r²SCAN_gap_without_the_coupling_eV": 5.69, "r²SCAN_gap_with_the_coupling_eV": 5.69, "valence_top_at": "Γ", "conduction_bottom_at": "near k = (0, 0.01, 0.7)", "valence_spin_splitting_meV": 0, "valence_spin_splitting_coefficient_α_eV_Å": "under 0.05", "conduction_spin_splitting_meV": 0}, "ground_state": {"method": "r²SCAN", "program": "dft", "energy_above_hull_meV_per_atom": 5, "magnetic_order": "none"}, "notes_on_the_results": {"notes": ["Without the coupling, neither edge is a threefold level that lies clear of the other bands, so no split-off energy is given.", "Spins at the valence edge: the band's two branches lie within 1 meV of each other. Near Γ they have no splitting that is linear in k, or one with a coefficient under 0.05 eV Å.", "Spins at the conduction edge: the band's two branches lie within 1 meV of each other. The edge is a valley away from the k-points at which time reversal makes them meet, so it has no Rashba coefficient."]}, "run_times": {"this_property": ["r²SCAN+SOC single point with band energies (20 atoms, 54 k-points, with a search for the band edges): 3.5 min on 16 vCPUs (Intel Xeon)."]}}